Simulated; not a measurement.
{"step": "Si–H → bare Si + H in a nearby bond", "site": "a dangling bond on Si, backed by three C", "place": "0.6 Å into the 4H-SiC from interface 1, the Si face, (0001), of 4H-SiC under SiO₂", "stack": "SiO₂ on the polar faces of 4H-SiC (model 3)", "series": ["H that leaves one passivated site, to end in a nearby bond (at H183, a dangling bond on Si, backed by three C) in a stack of SiO₂ on the polar faces of 4H-SiC (model 3), by the charge", "the step X–H → bare X + H in a nearby bond (X is the site's own atom), at the dangling bonds in a stack of SiO₂ on the polar faces of 4H-SiC (model 3)"], "model": "The clean cell has 280 atoms and is 11.1 × 11.1 Å in the plane. It repeats 15 Å of 4H-SiC and 12 Å of amorphous SiO₂, with no vacuum. In the plane the 4H-SiC has r²SCAN's lattice constant (a = 3.078 Å). The film is one small, fully bonded network of about 2.2 g/cm³, which stands in for the glass. Interface 1 has 11 Si–O bonds to the film, with one C adatom on a hollow between three Si (the H3 site). Interface 2 has six C–Si and three C–O bonds to the film. The cell is one of 48 networks that were annealed by switching bonds under a model of springs, with eight H atoms on chosen sorts of site. The learned potential PET-MAD relaxed the lowest, and r²SCAN chose among eight for a low energy, a clean gap, a small field in the channel and a usual density. The cell was aged until 47 anneals and pushes with PET-MAD proposed nothing that r²SCAN put 0.01 eV lower. r²SCAN then relaxed its atoms and its period. A real interface has many local structures, and this is only one.", "method": "Plane-wave PAW DFT in our DFT code, with waves that fade out about a cutoff of 510 eV and end at 561, the one k-point (¼, ¼, ¼) and 0.01 eV of Gaussian smearing. A model of springs sketched routes for this step, with its possible partners and the sides from which they meet. A learned potential followed those, and proposed 2 routes. The meta-GGA r²SCAN took a single point at each one's top, and relaxed the ends of each, with all atoms free in a fixed lattice. It ran a climbing-image nudged elastic band of five inner images on 1 of them. The screened hybrid HSE06 then relaxed that route's ends and band again. The values in the double range-separated hybrid HISS are single points on HSE06's structures. The values in the GGA RPBE are single points on r²SCAN's structures. The periodic images of each stage's fitted dipole are removed by this study's own model of layered dielectrics. Every functional's start, top and end were solved with a search for lower electronic states. This is one step at one site of one model, and another mechanism can be lower. The energies have no vibrations, tunnelling or temperature.", "known_errors": "Against 10 measured activation energies of H₂'s reaction with dangling bonds and of the H's loss, with zero-point terms, HSE06 was 0.35 eV off on average (16% of their size). That missed our marks, but beat predicting no change between like cases. The others' mean misses were: HISS 0.36 eV (17%), r²SCAN 0.39 eV (18%). At the Si and Ge of a channel, its barriers counted from H₂ in the gas were on average 0.33 eV too low (21%), and its energies to free an H atom 0.48 eV too high (18%). Some of the measured barriers count from H₂ dissolved in the oxide, which could move that first error by 0.1 eV (6%) either way. Those are all in Si, SiGe, SiC or SiO₂, and no other material's, passivant's or step's energy was checked. In 162 cases drawn at random, a wider search from another seed found a top over 0.1 eV lower in r²SCAN for 11, by up to 1.05 eV (65% of its barrier). In 124 cases, VASP's r²SCAN barrier on the same structures differed by 0.01 eV on average (0.9%).", "notes": ["In HSE06 and r²SCAN H281 ends on C153 alone, and not midway in a bond."], "conventions": "The reaction energy is the end's less the start's. Each is this route's own local minimum, with the reactants or the products side by side, and their lowest form can lie well under it. Atoms keep their numbers in the clean stack, but for added ones and the site's own H, which follow those, and z runs across the layers. Each near atom is given in one periodic image, so a bond may cross the cell's edge. An IAO charge is an atom's charge in our DFT code's intrinsic atomic orbitals.", "bonds_in_HSE06": {"broken": ["Si179–H281"], "formed": ["C153–H281"]}, "barrier_eV": {"HSE06": 4.28, "HISS": 4.5, "r²SCAN": 4.27, "RPBE": 4.14}, "reverse_barrier_eV": {"HSE06": 0.31, "HISS": 0.29, "r²SCAN": 0.26, "RPBE": 0.32}, "reaction_energy_eV": {"HSE06": 3.97, "HISS": 4.21, "r²SCAN": 4.01, "RPBE": 3.82}, "agreement_of_the_functionals": {"spread_of_the_barrier": "0.36 eV, or 8% of HSE06's barrier", "all_give_the_reaction_energy_one_sign": true}, "paths": {"HSE06": {"distance_along_it_angstrom": [0.0, 1.09, 1.6, 2.09, 3.06, 4.12, 5.08], "uncorrected_energy_eV": [0.0, 1.69, 3.4, 3.41, 4.28, 4.22, 3.97], "lengths_angstrom": {"C153–Si171": [1.9, 1.91, 1.9, 1.89, 2.0, 2.06, 1.93], "C153–H281": [2.76, 1.92, 1.46, 1.16, 1.11, 1.11, 1.11], "Si171–H281": [3.45, 2.55, 2.31, 2.22, 1.91, 1.78, 2.01], "Si179–H281": [1.48, 1.44, 1.49, 1.67, 2.25, 2.92, 3.37]}}, "r²SCAN": {"distance_along_it_angstrom": [0.0, 0.88, 1.68, 2.11, 2.91, 3.91, 4.94], "uncorrected_energy_eV": [0.0, 0.88, 3.4, 3.51, 4.27, 4.23, 4.01], "lengths_angstrom": {"C153–Si171": [1.9, 1.91, 1.89, 1.9, 2.0, 2.09, 1.94], "C153–H281": [2.76, 2.16, 1.44, 1.2, 1.11, 1.12, 1.11], "Si171–H281": [3.44, 2.72, 2.31, 2.21, 1.91, 1.77, 2.0], "Si179–H281": [1.48, 1.46, 1.5, 1.66, 2.24, 2.87, 3.35]}}}, "hydrogen's_vibrations_in_r²SCAN": {"moving_atoms_with_all_others_held": ["H281"], "harmonic_modes_per_cm": {"start": [770, 803, 2175], "top": ["325i", 978, 2714], "end": [796, 886, 2744]}, "zero_point_energy_to_add_eV": {"barrier": {"H": -0.003, "D": -0.002}, "reverse_barrier": {"H": -0.045, "D": -0.032}, "reaction_energy": {"H": 0.042, "D": 0.03}}}, "rates": {"about": "Estimates as (kT/h) exp(−barrier/kT), with any zero-point term above, and with no entropy or tunnelling. They are for atoms that already lie as at that end, so the supply of a reactant isn't in them. A barrier under 0.15 eV has none, nor has a path with no top between its ends, or an end that is held or that lies over a dip. The isotope ratio is from the harmonic partition functions of the modes above. An error of 0.1 eV is a factor of 18 at 125 °C, and of 6 at 400 °C.", "forward at 125 °C": {"log10_per_second": {"HSE06": -41.2, "HISS": -44.0, "r²SCAN": -41.1, "RPBE": -39.4}, "spread_in_decades": 4.6, "rate_over_that_with_D_for_every_moving_H": 1.2}, "forward at 400 °C": {"log10_per_second": {"HSE06": -18.9, "HISS": -20.5, "r²SCAN": -18.8, "RPBE": -17.8}, "spread_in_decades": 2.7, "rate_over_that_with_D_for_every_moving_H": 1.2}, "reverse at 125 °C": {"log10_per_second": {"HSE06": 9.6, "HISS": 9.8, "r²SCAN": 10.2, "RPBE": 9.4}, "spread_in_decades": 0.8, "rate_over_that_with_D_for_every_moving_H": 1.6}, "reverse at 400 °C": {"log10_per_second": {"HSE06": 11.2, "HISS": 11.3, "r²SCAN": 11.5, "RPBE": 11.1}, "spread_in_decades": 0.4, "rate_over_that_with_D_for_every_moving_H": 1.5}}, "electrons_in_HSE06": {"gap of 4H-SiC, eV": 3.13, "start": {"iao_charges": {"H281": -0.12, "Si179": 0.9, "C153": -1.07, "Si171": 1.27}}, "top": {"iao_charges": {"H281": 0.27, "Si179": 0.25, "C153": -1.01, "Si171": 1.3}, "localised orbitals over the valence edge of 4H-SiC": [{"eV": 1.6, "spin": "both", "filling": 1.0, "largest_shares": {"Si179": 0.54}}]}, "end": {"iao_charges": {"H281": 0.24, "Si179": 0.4, "C153": -1.04, "Si171": 1.3}, "localised orbitals over the valence edge of 4H-SiC": [{"eV": 1.03, "spin": "both", "filling": 1.0, "largest_shares": {"Si179": 0.54, "C165": 0.09, "C163": 0.08}}]}}, "ends_in_HSE06": {"start": [{"atom": "H281", "bonds_angstrom": {"Si179": 1.482}}, {"atom": "Si179", "bonds_angstrom": {"H281": 1.482, "C153": 1.889, "C163": 1.898, "C165": 1.908}, "bond_angles_degrees": [107.5, 108.3, 109.0, 109.2, 109.5, 113.2]}, {"atom": "C153", "bonds_angstrom": {"Si178": 1.873, "Si179": 1.889, "Si171": 1.902, "Si138": 1.918}, "bond_angles_degrees": [105.0, 107.3, 109.1, 110.3, 111.0, 114.0]}, {"atom": "Si171", "bonds_angstrom": {"O264": 1.654, "C156": 1.879, "C155": 1.892, "C153": 1.902}, "bond_angles_degrees": [101.0, 106.3, 110.0, 110.7, 113.0, 116.0]}], "end": [{"atom": "H281", "bonds_angstrom": {"C153": 1.109}}, {"atom": "Si179", "bonds_angstrom": {"C163": 1.982, "C165": 1.986, "C153": 2.265}, "bond_angles_degrees": [97.9, 99.9, 105.6]}, {"atom": "C153", "bonds_angstrom": {"H281": 1.109, "Si178": 1.891, "Si171": 1.932, "Si138": 1.95, "Si179": 2.265}}, {"atom": "Si171", "bonds_angstrom": {"O264": 1.635, "C156": 1.858, "C155": 1.904, "C153": 1.932}, "bond_angles_degrees": [98.0, 102.9, 110.7, 111.8, 114.0, 120.0]}]}, "near_atoms_in_HSE06_angstrom": {"start": {"H281": [-1.57, 1.47, 0.98], "C153": [-0.23, 0.31, -1.12], "Si178": [-0.75, -1.42, -0.62], "Si171": [1.49, 0.82, -0.47], "O271": [-1.06, -1.35, 1.01], "Si179": [-1.55, 1.5, -0.5], "O264": [1.61, 1.02, 1.17], "C155": [2.7, -0.5, -1.07], "C152": [0.54, -2.66, -1.22], "Si138": [-0.25, 0.29, -3.04], "Si168": [2.22, -2.27, -0.47], "C160": [-2.35, -1.93, -1.38], "C156": [1.92, 2.54, -1.08], "C163": [-3.23, 0.92, -1.15], "C165": [-1.11, 3.28, -1.03], "Si172": [0.64, 3.81, -0.44], "C123": [1.01, -0.94, -3.69], "Si140": [2.71, -0.48, -3.03], "C124": [0.17, 2.02, -3.64], "Si137": [0.57, -2.67, -3.1], "Si141": [1.88, 2.51, -3.01], "Si150": [-1.11, 3.25, -2.99], "Si173": [4.47, -0.04, -0.65], "Si174": [3.69, 2.98, -0.55], "Si177": [-4.52, 2.17, -0.67], "O260": [-4.55, 2.06, 0.95], "Si180": [-2.48, 4.48, -0.51]}, "top, those over 0.1 Å from the start": {"H281": [0.0, 0.0, 0.0], "Si178": [-0.81, -1.53, -0.66], "Si171": [1.61, 0.89, -0.49], "O271": [-1.1, -1.46, 0.97], "Si179": [-1.61, 1.56, -0.2], "O264": [1.75, 1.08, 1.13]}, "end, those over 0.1 Å from the start": {"H281": [0.67, -0.49, -1.61], "C153": [-0.09, 0.18, -1.17], "Si179": [-1.6, 1.55, -0.18]}}, "other_routes_in_r²SCAN": ["Its end relaxed to the start's bonds, or most of the way."], "run_times": ["r²SCAN relaxation in our DFT code (280 atoms): 40 s on 16 vCPUs (AMD EPYC).", "r²SCAN single point with a search for lower states in our DFT code, 4 runs (280 atoms): 90 to 453 s each on 16 vCPUs (AMD EPYC, AMD EPYC 9755, Intel Xeon).", "sketches of the reaction's routes from a model of springs: 3 s on 2 vCPUs (Intel Xeon).", "searches for saddles and their ends with a learned potential, and not DFT (280 atoms): 29 s on one shared H100.", "r²SCAN single point in our DFT code, 2 runs (280 atoms): 31 to 73 s each on 16 vCPUs (AMD EPYC, AMD EPYC 9755).", "r²SCAN relaxation of a reaction's end in our DFT code, 4 runs (280 atoms): 60 to 458 s each on 16 vCPUs (AMD EPYC, Intel Xeon, Intel Xeon 6975P-C).", "r²SCAN elastic band in our DFT code (280 atoms): 1,098 s on 16 vCPUs (AMD EPYC 9755).", "HSE06 relaxation in our DFT code (280 atoms): 263 s on 16 vCPUs (AMD EPYC).", "HSE06 single point with a search for lower states in our DFT code (280 atoms): 31 s on one H200.", "HSE06 relaxation of a reaction's end in our DFT code, 2 runs (280 atoms): 349 to 456 s each on 16 vCPUs (AMD EPYC 9755, Intel Xeon).", "HSE06 elastic band in our DFT code (280 atoms): 3,800 s on 32 vCPUs (Intel Xeon).", "HSE06 single point with a search for lower states in our DFT code, 3 runs (280 atoms): 30 to 32 s each on one H100.", "HISS single point with a search for lower states in our DFT code, 3 runs (280 atoms): 45 to 50 s each on one H100.", "HISS single point with a search for lower states in our DFT code (280 atoms): 70 s on one H200.", "RPBE single point with a search for lower states in our DFT code, 4 runs (280 atoms): 58 to 208 s each on 16 vCPUs (AMD EPYC, Intel Xeon).", "r²SCAN displacements of hydrogen in our DFT code, 3 runs (280 atoms): 178 to 319 s each on 16 vCPUs (AMD EPYC 9755, Intel Xeon)."]}